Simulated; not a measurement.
{"formula": "Sc2O2S", "space_group": "P6_3/mmc", "property": "point defect", "of": {"defect": "Mg on Sc's site"}, "method": {"name": "r²SCAN supercell at one k-point, searched from several starting structures in PBEsol, relaxed in VASP, given its energies by single points in our DFT code, corrected for its size, and set against HSE06's band edges", "program": "VASP 6.6.1 for the supercells' structures, with our DFT code for their energies, our DFT code for the band edges and the permittivity, and pydefect 0.10.1 for the correction", "known_error": "Twenty-four acceptors' levels were 0.26 eV from measured ones on average, and mostly too deep; formation energies were 0.5 eV off for Schottky and Frenkel pairs, nearly all in halides, and a like calculation of neutral oxygen vacancies was 0.8 eV off. All those tests but the oxygen vacancies' had VASP's energies for the supercells, and not our DFT code's. The cells weren't relaxed again in our DFT code, which would usually change the energies only slightly."}, "notes": ["Charges from +1 to −1 were calculated, in a supercell of 90 atoms whose images lie 10.6 Å apart. There, at one mean-value k-point, away from Γ, VASP relaxed ten defect structures with PBEsol, and then, with r²SCAN, the best at each charge that the defect held. A relaxation stops, often at its first step in the second functional, once it is predicted to gain under 4 meV more in the first or 8 meV in the second, and that gain is counted. One that runs out of steps may have up to 50 meV left. The size correction (after Kumagai and Oba) uses a static permittivity of 15.2 to 19.6 by axis.", "The remaining notes are on the crystal's structure and ground state.", "The gap in r²SCAN is typically 20 to 30% too narrow, by our tests."], "caution": "Some of these results are doubtful; see the notes after them.", "structure": {"cell": {"a": 3.528, "c": 12.543}, "sites": [["Sc", "4f", "1/3", "2/3", 0.1065], ["O", "4f", "1/3", "2/3", 0.5652], ["S", "2b", 0, 0, 0.25]], "relaxed_in": "r²SCAN", "starting_structure": "a measured one from the Crystallography Open Database"}, "values": {"host_band_gap_eV": 3.18, "stable_charges": [0, -1], "transition_levels": [{"charges": "0/-1", "above_valence_band_eV": 0.06, "below_conduction_band_eV": 3.12, "kind": "shallow acceptor"}], "formation_energy_with_fermi_level_at_valence_band_top_eV": {"0": 1.68, "-1": 1.74}, "formation_energy_with_fermi_level_in_mid_gap_eV": 0.15, "growth_for_these_energies": {"favours_the_defect": "most", "chemical_potentials_from_elements_at_0_K_eV": {"Mg": -3.35, "Sc": -5.75}, "in_equilibrium_with": ["elemental S", "solid Sc₂O₃ from the Materials Project", "solid MgS from the Materials Project"]}}, "ground_state": {"method": "r²SCAN", "program": "our DFT code", "energy_above_hull_meV_per_atom": 0, "magnetic_order": "none"}, "notes_on_the_results": {"notes": ["Aligned by the mean electrostatic potential, HSE06's valence-band top lies 0.35 eV below r²SCAN's, and its conduction-band bottom 0.47 eV above r²SCAN's, whose gap is 2.36 eV with the supercell's settings. Unless it is said below, a deep level stays put while those edges move, so its depth changes by that edge's shift.", "The formation energies and levels are from single points in our DFT code with r²SCAN, at the same k-point, on the structures that VASP relaxed: the perfect cell's and the defect's at charges of +1 and −1. The elements' energies are our DFT code's too, as the chemical potentials are. The structures, the spins, the orbitals that decide which states count and the band masses are VASP's. So are r²SCAN's own gap and band edges above.", "The level (0/−1) is shallow: no deeper state of its hole was found by a search that began in PBEsol, and a hydrogen-like model with a calculated band mass of 1.2 free-electron masses binds it by roughly 0.061 eV.", "At a charge of −1, it has 4 O at 2.12 to 2.17 Å and 3 S at 2.76 Å, where Sc had 4 O at 2.10 to 2.15 Å and 3 S at 2.72 Å.", "With the Fermi level at the valence-band top, the formation energy is 3.70 eV at a charge of +1. By these runs that charge is never stable, and in a larger cell the defect may not keep it.", "O₂ is taken as no richer than at 1000 K and 1 bar, and all else is at 0 K. With the Fermi level less than 1.45 eV below the conduction-band bottom its energy is below zero, so it would form until it had pushed the Fermi level back.", "Only the nearest neighbours are listed, so longer bonds may be left out. HSE06 often makes so wide a gap too narrow, by a few tenths of an eV or, in the widest, by over 2 eV, so levels may lie further from one edge or both than is given, and one just inside the true gap may be missed. The edges' error also passes into the formation energies of charged states, and of those with a shallow or localised carrier."]}, "run_times": {"this_property": ["Our DFT code, r²SCAN single point, 4 runs: from 7 s (10 atoms, 98 k-points) to 84 s (90 atoms, 1 k-point) on 4 vCPUs, summing to 3.9 min.", "Our DFT code, HSE06 single point with band energies (10 atoms, 98 k-points, bands at 1 k-point): 37 s on 16 vCPUs (AMD EPYC).", "Our DFT code, r²SCAN single point with band energies (10 atoms, 192 k-points, bands at 4 k-points): 7 s on 4 vCPUs (AMD EPYC).", "Our DFT code, r²SCAN DFPT Γ-point phonons, permittivity and Born charges with their ground state (10 atoms, 98 k-points, further k-points of its own for the field's response): 21 s on 16 vCPUs (AMD EPYC).", "pydefect, finite-size charge corrections, 10 runs: 2 to 4 s each on 4 vCPUs (AMD EPYC), summing to 25 s.", "Its runs, timed or not, include those on the perfect crystal, and any on an element, but not those behind its hull of competing phases."]}}